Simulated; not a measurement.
{"formula": "Ca2CrO4(IO3)2·H2O", "space_group": "P2_1/c", "property": "electric field gradients and quadrupole couplings", "method": {"name": "r²SCAN", "program": "dft", "known_error": "In our tests on 74 crystals, 83 quadrupole couplings of various elements lay typically 10% from the measured ones, and within 25% four times in five, though small ones can be far off."}, "notes": ["The gradients are for atoms at rest. Vzz is the tensor's principal value of largest size. A coupling is the size of eQVzz/h, for the isotope's tabulated quadrupole moment Q (Stone, IAEA, INDC(NDS)-0833, 2021). A site's number counts its element's sites in the structure's order.", "Spin–orbit coupling is left out, which can move the gradients at and beside I. In our tests it moved some heavy elements' by next to nothing, and Bi's in Bi₂Se₃ by over half.", "Our tests had no ²H. Where water or a CH₃, NH₃ or NH₄ group turns, a measured coupling is an average, and can be far smaller.", "The remaining notes are on the crystal's structure and ground state.", "In a chromate or an alkali metal's vanadate, the gap in r²SCAN can be too wide, as four were by 15 to 23% in our tests."], "caution": "Some of these results are doubtful; see the notes after them.", "values": {"sites": {"Ca1": {"Vzz_1e21_V_per_m2": 2.95, "asymmetry": 0.82, "isotope": "43Ca", "quadrupole_coupling_size_MHz": 2.91, "highest_NQR_line_MHz": 0.578}, "Ca2": {"Vzz_1e21_V_per_m2": -2.3, "asymmetry": 0.24, "isotope": "43Ca", "quadrupole_coupling_size_MHz": 2.27, "highest_NQR_line_MHz": 0.483}, "Cr": {"Vzz_1e21_V_per_m2": -2.12, "asymmetry": 0.35, "isotope": "53Cr", "quadrupole_coupling_size_MHz": 7.69, "highest_NQR_line_MHz": 3.92}, "H1": {"Vzz_1e21_V_per_m2": 3.69, "asymmetry": 0.12, "isotope": "2H", "quadrupole_coupling_size_MHz": 0.255, "highest_NQR_line_MHz": 0.199}, "H2": {"Vzz_1e21_V_per_m2": 3.66, "asymmetry": 0.13, "isotope": "2H", "quadrupole_coupling_size_MHz": 0.253, "highest_NQR_line_MHz": 0.198}, "I1": {"Vzz_1e21_V_per_m2": -54.8, "asymmetry": 0.07, "Vzz_axis": "at 58° to its shortest bond (to O)", "isotope": "127I", "quadrupole_coupling_size_MHz": 912, "highest_NQR_line_MHz": 273}, "I2": {"Vzz_1e21_V_per_m2": -53.0, "asymmetry": 0.09, "Vzz_axis": "at 58° to its shortest bond (to O)", "isotope": "127I", "quadrupole_coupling_size_MHz": 881, "highest_NQR_line_MHz": 264}, "O1": {"Vzz_1e21_V_per_m2": 14.9, "asymmetry": 0.07, "isotope": "17O", "quadrupole_coupling_size_MHz": 9.22, "highest_NQR_line_MHz": 2.76}, "O2": {"Vzz_1e21_V_per_m2": 14.4, "asymmetry": 0.2, "isotope": "17O", "quadrupole_coupling_size_MHz": 8.93, "highest_NQR_line_MHz": 2.66}, "O3": {"Vzz_1e21_V_per_m2": 14.1, "asymmetry": 0.14, "isotope": "17O", "quadrupole_coupling_size_MHz": 8.73, "highest_NQR_line_MHz": 2.61}, "O4": {"Vzz_1e21_V_per_m2": 14.8, "asymmetry": 0.1, "isotope": "17O", "quadrupole_coupling_size_MHz": 9.16, "highest_NQR_line_MHz": 2.74}, "O5": {"Vzz_1e21_V_per_m2": 13.4, "asymmetry": 0.09, "isotope": "17O", "quadrupole_coupling_size_MHz": 8.29, "highest_NQR_line_MHz": 2.48}, "O6": {"Vzz_1e21_V_per_m2": 14.3, "asymmetry": 0.12, "isotope": "17O", "quadrupole_coupling_size_MHz": 8.83, "highest_NQR_line_MHz": 2.64}, "O7": {"Vzz_1e21_V_per_m2": 3.29, "asymmetry": 0.65, "isotope": "17O", "quadrupole_coupling_size_MHz": 2.03, "highest_NQR_line_MHz": 0.571}, "O8": {"Vzz_1e21_V_per_m2": 3.09, "asymmetry": 0.39, "isotope": "17O", "quadrupole_coupling_size_MHz": 1.91, "highest_NQR_line_MHz": 0.558}, "O9": {"Vzz_1e21_V_per_m2": -13.9, "asymmetry": 0.8, "isotope": "17O", "quadrupole_coupling_size_MHz": 8.59, "highest_NQR_line_MHz": 2.35}, "O10": {"Vzz_1e21_V_per_m2": 2.42, "asymmetry": 0.5, "isotope": "17O", "quadrupole_coupling_size_MHz": 1.5, "highest_NQR_line_MHz": 0.431}, "O11": {"Vzz_1e21_V_per_m2": 3.73, "asymmetry": 0.24, "isotope": "17O", "quadrupole_coupling_size_MHz": 2.31, "highest_NQR_line_MHz": 0.685}}}, "structure": {"cell": {"a": 10.089, "b": 7.262, "c": 13.987, "beta": 106.86}, "sites": [["Ca", "4e", 0.1018, 0.2414, 0.013], ["Ca", "4e", 0.3004, 0.0871, 0.2955], ["Cr", "4e", 0.4302, 0.2064, 0.5786], ["H", "4e", 0.4024, 0.0163, 0.863], ["H", "4e", 0.4244, 0.0638, 0.7605], ["I", "4e", 0.0521, 0.7043, 0.2727], ["I", "4e", 0.2581, 0.7398, 0.0755], ["O", "4e", 0.0477, 0.1935, 0.8431], ["O", "4e", 0.0937, 0.187, 0.1763], ["O", "4e", 0.1268, 0.5897, 0.8399], ["O", "4e", 0.1321, 0.5574, 0.0644], ["O", "4e", 0.1329, 0.5918, 0.5057], ["O", "4e", 0.274, 0.7001, 0.7039], ["O", "4e", 0.3209, 0.1572, 0.4694], ["O", "4e", 0.348, 0.1559, 0.1347], ["O", "4e", 0.3991, 0.1176, 0.8167], ["O", "4e", 0.4297, 0.699, 0.432], ["O", "4e", 0.4671, 0.0128, 0.6452]], "relaxed_in": "r²SCAN", "starting_structure": "a calculated one from the Materials Project"}, "ground_state": {"method": "r²SCAN", "program": "dft", "energy_above_hull_meV_per_atom": 3, "magnetic_order": "none"}, "notes_on_the_results": {"notes": ["By Löwdin's projections, I1's p orbital along the axis of Vzz holds 1.18 electrons, and the two across it 0.84 each on average; I2's p orbital along the axis of Vzz holds 1.17 electrons, and the two across it 0.84 each on average. These counts move charge from anions to cations, so they compare only between sites with like neighbours, and to about 0.03 electron. In our tests such counts followed large changes of a gradient, but not always those of about 10%.", "Where the asymmetry is near 1, Vzz's sign and axis say little."]}, "run_times": {"this_property": ["r²SCAN single point with electric field gradients (72 atoms, 50 k-points): 44 s on 16 vCPUs (AMD EPYC).", "r²SCAN single point (72 atoms, 50 k-points): 88 s on 16 vCPUs (AMD EPYC).", "Together these used 35 vCPU-minutes."]}}